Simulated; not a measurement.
{"property": "XPS core-level shifts at a defect", "host": "monoclinic HfO₂", "formula": "HfO2", "space_group": "P2_1/c", "defect": "Sn on a site of Hf next to an interstitial F", "symbol": "Sn_Hf–F_i(-1)", "charge": -1, "series": ["Core-level shifts of Sn in monoclinic HfO₂", "Core-level shifts of F in monoclinic HfO₂", "Core-level shifts of the host's atoms around a guest on a site of Hf next to an interstitial F in monoclinic HfO₂"], "method": "Every value is calculated by DFT, and not measured, in the plane-wave PAW program VASP 6.6.1. The cell has 144 sites, on a lattice from r²SCAN in our DFT code, with one mean-value k-point, a cutoff of 410 eV and the PAW files F, Hf_sv_GW, O and Sn_d. The start is the lowest state of this charge in an earlier search of many sites, shapes and spins, in r²SCAN and HSE06. Its relaxation is in the meta-GGA r²SCAN, as a closed shell. That state's bonds, charges and core levels are used to choose at most three atoms, within 5.5 Å of the defect. On that structure, r²SCAN, the screened hybrid HSE06 and the GGA PBEsol give each one's binding energy as the difference of two total energies (ΔSCF), without and with a whole core hole. Its electron leaves the cell, the valence electrons relax, and the atoms and the other core electrons are held. The hole has no spin, and there is no spin–orbit coupling. Such an energy holds a constant of the PAW file, so only its shift is given, from a reference in the same supercell. Our own code aligns each cell with the perfect one by its far atoms' core levels, and takes out the potential of a charged defect's images, as Kumagai and Oba's point charges (Phys. Rev. B 89, 195205) in the crystal's calculated static permittivity. Bader charges are from critic2, with the smooth valence density summed in the whole density's basins, so they can differ from all-electron ones. The warm-ups start from neutral atoms' density, which in a charged cell draws a harmless warning from VASP's mixer (BRMIX).", "definitions": "A positive shift is to a higher binding energy. It's that between two peaks of one sample, with one Fermi level, in the limit of few defects. A defect that moves the Fermi level also moves all the peaks together, which isn't counted. A charged defect's own potential is counted, with no screening by free carriers or by a nearby defect of the other sign. The initial-state part is from the Kohn–Sham core level in the ground state, and the screening part is the rest, which is negative where the electrons screen the hole better than at the reference. The final state is the one that an SCF with a closed shell reached, and there are no satellites, widths or intensities. Few atoms lie beside a dilute defect, so a shift doesn't show that its peak could be seen. A small v is a vacancy.", "lab_check": "This method missed its lab check, whose mark was a mean miss of 25%. On 36 shifts of a host's atom with one or two known bonds changed, r²SCAN's mean miss was 0.63 eV, or 56% of the measured shifts' mean size (59% in HSE06 and 52% in PBEsol). Of the 34 that were measured at 0.3 eV or more, it gave 33 the right sign and 1 almost no shift, but it gave the smaller shift of Si–H in silicon the wrong sign. All are lines of O, C, Si, Ge or As, so no metal's line was checked, and none was measured at a lone defect in a bulk crystal. They are of the same bond at a surface, at an interface or in a film, where its strain, screening and charge differ. Our shift was too large in 13 of the 14 where our defect was charged (mostly O–H), and too small in 15 of the 22 where it was neutral. On 6 shifts between two forms of a guest, mostly in heavily doped or implanted samples, r²SCAN's mean miss was 2.55 eV (89%), with every sign right. Most of that miss is from two shifts in SiO₂ between forms of opposite charge, which it made about 2.5 times too large.", "known_error": "In our tests in r²SCAN, a cell about twice as large moved 35 shifts at 16 charged defects by a mean 0.02 eV (1.5% of their mean size) and at most 0.08, and 12 shifts at 6 neutral ones by a mean 0.04 eV (6%) and at most 0.15, at a deep defect in silicon. A cutoff of 600 eV with harder PAW files for the light elements moved 20 shifts by a mean 0.01 eV (0.7%). Like atoms' core levels in the perfect cells differ by up to 0.04 eV, and mostly by under 0.01, so a shift of under 0.1 eV means little. Searching 61 defects again, with three times the random moves, found a lower state at 7 of their 183 stable charges (4%).", "lines": [{"line": "Sn 3d", "atom": "Sn1", "which": "the defect's own Sn", "neighbours_in_r²SCAN": "7 O at 2.01 to 2.43 Å", "Bader_charge_in_r²SCAN_e": 2.56, "against": "the line of Sn_Hf(0) in the same crystal", "shift_eV": {"r²SCAN": -0.29, "HSE06": -0.3, "PBEsol": -0.28}, "agreement_between_methods": "The three methods agree on the sign. They span 0.02 eV, or 7% of their mean size.", "parts_in_r²SCAN_eV": {"initial_state": -0.31, "screening": 0.02}, "alignment_and_images_included_in_r²SCAN_eV": -0.13, "reference_sites_in_r²SCAN": [{"neighbours": "7 O at 2.04 to 2.39 Å", "Bader_charge_e": 2.56}], "shift_in_r²SCAN_in_a_cell_of_288_sites_eV": -0.28}, {"line": "F 1s", "atom": "F2", "which": "the defect's own F", "neighbours_in_r²SCAN": "3 Hf at 2.13 to 2.66 Å and 7 O at 2.26 to 2.71 Å", "Bader_charge_in_r²SCAN_e": -0.79, "against": "the line of F_O(+1) in the same crystal", "shift_eV": {"r²SCAN": -2.35, "HSE06": -2.41, "PBEsol": -2.22}, "agreement_between_methods": "The three methods agree on the sign. They span 0.19 eV, or 8% of their mean size.", "parts_in_r²SCAN_eV": {"initial_state": -2.15, "screening": -0.2}, "alignment_and_images_included_in_r²SCAN_eV": -0.3, "reference_sites_in_r²SCAN": [{"neighbours": "3 Hf at 2.15 to 2.28 Å and 6 O at 2.48 to 2.77 Å", "Bader_charge_e": -0.79}], "shift_in_r²SCAN_in_a_cell_of_288_sites_eV": -2.4}, {"line": "O 1s", "atom": "O8", "which": "the O whose bonds the defect changes most, or one of several such, which is on or near a site of its own, 2.2 Å from the nearest part of the defect", "neighbours_in_r²SCAN": "2 Hf at 2.04 to 2.05 Å and 1 Sn at 2.15 Å", "Bader_charge_in_r²SCAN_e": -1.3, "against": "the line of O on the same kind of site in the perfect crystal", "shift_eV": {"r²SCAN": -0.35, "HSE06": -0.36, "PBEsol": -0.35}, "shift_from_the_mean_line_of_all_its_sites_eV": {"r²SCAN": -0.59, "HSE06": -0.62, "PBEsol": -0.59}, "agreement_between_methods": "The three methods agree on the sign. They span 0.01 eV, or 3% of their mean size.", "parts_in_r²SCAN_eV": {"initial_state": -0.31, "screening": -0.04}, "alignment_and_images_included_in_r²SCAN_eV": -0.11, "reference_sites_in_r²SCAN": [{"share": 0.5, "neighbours": "4 Hf at 2.14 to 2.25 Å", "Bader_charge_e": -1.35, "shift_from_the_mean_eV": 0.24}, {"is_this_atom's": true, "share": 0.5, "neighbours": "3 Hf at 2.04 to 2.14 Å", "Bader_charge_e": -1.29, "shift_from_the_mean_eV": -0.24}], "shift_in_r²SCAN_in_a_cell_of_288_sites_eV": -0.34}], "structure_in_r²SCAN": {"shape": "One Sn lies on a 7-fold site of Hf, with 7 O at 2.01 to 2.43 Å. One F lies between the sites, with 3 Hf at 2.13 to 2.66 Å and 7 O at 2.26 to 2.71 Å. Those two atoms are 4.34 Å apart.", "largest_force_eV_per_Å": 0.04, "triplet_above_the_closed_shell_at_this_structure_and_k_point_eV": 4.61, "nearest_and_most_shifted_atoms": {"columns": "atom, x, y and z (Å from the defect's middle), Bader charge (e), and initial-state shift (eV; F 1s, Hf 4f, O 1s and Sn 3d) from its own site in the perfect crystal, or for one of the defect's own atoms from its reference", "rows": ["Sn1 1.564 -1.293 -0.763 +2.56 -0.31", "F2 -1.564 1.293 0.763 -0.79 -2.15", "O3 3.262 -2.342 -0.498 -1.29 +0.01", "O4 0.059 -0.220 0.101 -1.31 -0.24", "O5 2.671 0.243 -1.543 -1.30 -0.07", "O6 0.855 -2.661 -2.193 -1.33 +0.08", "Hf7 -0.738 1.342 -1.199 +2.67 -0.23", "O8 2.308 -0.566 1.124 -1.30 -0.31", "O9 0.422 -2.811 0.397 -1.35 -0.14", "Hf10 -1.215 3.436 1.327 +2.67 -0.05", "O11 -2.602 2.393 2.444 -1.27 -0.56", "O12 -1.793 3.093 -0.714 -1.29 -0.43", "O13 0.525 2.432 0.377 -1.34 -0.46", "O14 0.310 -0.134 -2.494 -1.34 -0.49", "O15 -2.970 -0.696 1.162 -1.28 -0.26", "O16 -2.470 0.273 -1.508 -1.29 -0.17", "O17 -1.471 1.991 -3.143 -1.29 -0.28", "O18 0.852 2.486 -2.226 -1.36 -0.29", "Hf19 1.484 3.940 -0.801 +2.65 -0.29"]}, "references": {"F_O(+1)": "One F lies on a 3-fold site of O, with 3 Hf at 2.15 to 2.28 Å and 6 O at 2.48 to 2.77 Å. The site of O that holds F is of kind 2 of 2, which has 3 Hf at 2.04 to 2.14 Å in the perfect crystal.", "Sn_Hf(0)": "One Sn lies on a 7-fold site of Hf, with 7 O at 2.04 to 2.39 Å."}, "primitive_cell_Å": ["5.1136 0.0000 -0.0068", "0.0000 5.1816 0.0000", "-0.8647 0.0000 5.2237"], "supercell_matrix": [[-1, 2, -1], [1, 2, 1], [2, -1, -1]], "nearest_image_Å": 12.4}, "run_times": ["r²SCAN relaxation in VASP, with core levels and a triplet's single point, 2 runs (144 to 145 atoms): 960 to 1,025 s each on 16 vCPUs (AMD EPYC, Intel Xeon).", "r²SCAN relaxation of the perfect cell in VASP, with core levels and Bader charges (144 atoms): 341 s on 16 vCPUs (AMD EPYC).", "r²SCAN relaxation in VASP, with core levels, a triplet's single point and Bader charges (144 atoms): 707 s on 16 vCPUs (AMD EPYC).", "r²SCAN single point in VASP, and its Bader charges in critic2, 4 runs (144 to 145 atoms): 270 to 326 s each on 16 vCPUs (AMD EPYC).", "r²SCAN single points without a core hole and with each, in VASP, from a semilocal warm-up, 4 runs (144 to 145 atoms): 508 to 891 s each on 16 vCPUs (AMD EPYC).", "HSE06 single point without a core hole, in VASP, from a semilocal warm-up, 4 runs (144 to 145 atoms): 1,096 to 1,950 s each on 16 vCPUs (AMD EPYC, Intel Xeon).", "HSE06 single point with a core hole, in VASP, from a semilocal warm-up, 7 runs (144 to 145 atoms): 1,254 to 1,905 s each on 16 vCPUs (AMD EPYC, Intel Xeon).", "PBEsol single points without a core hole and with each, in VASP, from a semilocal warm-up, 4 runs (144 to 145 atoms): 199 to 549 s each on 16 vCPUs (AMD EPYC, Intel Xeon).", "PBEsol single point without a core hole, in VASP, from a semilocal warm-up (144 atoms): 222 s on 16 vCPUs (AMD EPYC).", "r²SCAN relaxation in VASP, with core levels and a triplet's single point, 3 runs (288 to 289 atoms): 1,513 to 3,131 s each on 32 vCPUs (AMD EPYC, Intel Xeon).", "r²SCAN relaxation of the perfect cell in VASP, with core levels (288 atoms): 740 s on 32 vCPUs (AMD EPYC).", "r²SCAN single points without a core hole and with each, in VASP, from a semilocal warm-up, 4 runs (288 to 289 atoms): 1,348 to 3,248 s each on 32 vCPUs (AMD EPYC, Intel Xeon)."]}